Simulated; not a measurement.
{"formula": "RbBaNbS4", "space_group": "P2_1/m", "property": "band gap", "method": {"name": "HSE06, without phonons or spin–orbit coupling, but for the values that name the coupling", "program": "dft", "known_error": "In our tests on 150 semiconductors to which it gave 1 to 4 eV, HSE06 missed the measured gap by 0.3 eV on average, and was up to about 1 eV too narrow in ionic ones."}, "notes": ["HSE06's band edges were sought on its k-mesh, at points where the ground state's bands lie at or near their edges, and where its own levels pointed to a narrower gap. So a place that symmetry doesn't fix is usually taken from those bands, and is only rough.", "Coordinates of k are in the reciprocal axes of the conventional cell."], "caution": "The crystal's structure or ground state is in some doubt; see the notes after the results.", "structure": {"cell": {"a": 7.173, "b": 6.92, "c": 9.107, "beta": 108.1}, "sites": [["Rb", "2e", 0.2034, 0.25, 0.4271], ["Ba", "2e", 0.2694, 0.25, 0.9507], ["Nb", "2e", 0.7007, 0.25, 0.7973], ["S", "2e", 0.8776, 0.25, 0.0535], ["S", "2e", 0.9032, 0.25, 0.6486], ["S", "4f", 0.5041, 0.008, 0.2489]], "relaxed_in": "r²SCAN+rVV10", "starting_structure": "a calculated one from the Alexandria database"}, "values": {"band_gap_eV": 3.17, "gap_type": "indirect, but nearly direct", "valence_top_at": "near k = (0.3, 0, 0.11)", "conduction_bottom_at": "Γ", "least_direct_gap_eV": 3.18, "least_direct_gap_at": "Γ", "band_gap_with_spin_orbit_eV": 3.17}, "ground_state": {"method": "r²SCAN+rVV10", "program": "dft", "energy_above_hull_meV_per_atom": 23, "band_gap_eV": 2.55, "magnetic_order": "none"}, "notes_on_the_results": {"notes": ["Spin–orbit coupling doesn't change the gap in r²SCAN on this structure, and so is taken not to change HSE06's.", "The remaining notes are on the crystal's structure and ground state.", "The crystal lies 23 meV per atom above another structure of this formula, one built by analogy with a form of RbBaTaS₄, in space group Pnma."]}, "run_times": {"this_property": ["HSE06 single point with band energies (14 atoms, 24 k-points, bands at 5 k-points): 21 s on 16 vCPUs (AMD EPYC).", "r²SCAN single point (14 atoms, 24 k-points): 9 s on 4 vCPUs (AMD EPYC).", "r²SCAN single point (14 atoms, 96 k-points): 6 s on 16 vCPUs (AMD EPYC).", "r²SCAN single point with band energies (14 atoms, 24 k-points, bands at 74 k-points): 16 s on 16 vCPUs (AMD EPYC).", "r²SCAN single point with band energies, 2 runs (14 atoms, 24 k-points): 10 s (bands at 26 k-points) and 15 s (bands at 20 k-points) on 4 vCPUs (AMD EPYC).", "r²SCAN+SOC single point with band energies (14 atoms, 24 k-points, with a search for the band edges over many further k-points): 42 s on 16 vCPUs (Intel Xeon).", "Together these used 25 vCPU-minutes.", "Of these, the runs added for a study of the band edges with spin–orbit coupling (methods run: r²SCAN, r²SCAN+SOC) used 19 vCPU-minutes.", "A calculation may also rest on runs that weren't added for it."]}}